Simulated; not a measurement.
{"formula": "Li2GaAlS4", "space_group": "I-4", "property": "spin–orbit splittings at the band edges", "method": {"name": "r²SCAN with spin–orbit coupling", "program": "dft", "known_error": "In our tests on 11 semiconductors with no atom heavier than tellurium, r²SCAN's split-off energies were typically 5% under the measured ones (in Carrier and Wei, arXiv:cond-mat/0403409), while its gaps are usually too narrow, and its spin splittings have had only one test against measurement (Sakano et al., arXiv:1205.3005)."}, "notes": ["The bands, and so the gap, were made self-consistent with spin–orbit coupling, with no atom moved.", "The remaining notes are on the crystal's structure and ground state.", "The gap in r²SCAN is typically 20 to 30% too narrow, by our tests."], "structure": {"cell": {"a": 5.576, "c": 10.235}, "sites": [["Li", "2a", 0, 0, 0], ["Li", "2c", 0, 0.5, 0.25], ["Ga", "2b", 0, 0, 0.5], ["Al", "2d", 0, 0.5, 0.75], ["S", "8g", 0.2254, 0.2514, 0.6263]], "relaxed_in": "r²SCAN", "starting_structure": "a calculated one from the Open Quantum Materials Database"}, "values": {"r²SCAN_gap_without_the_coupling_eV": 3.99, "r²SCAN_gap_with_the_coupling_eV": 3.99, "valence_top_at": "Γ", "conduction_bottom_at": "Γ", "valence_spin_splitting_meV": 0, "valence_spin_splitting_coefficient_α_eV_Å": 0.05, "conduction_spin_splitting_meV": 0, "conduction_spin_splitting_coefficient_α_eV_Å": "under 0.05"}, "ground_state": {"method": "r²SCAN", "program": "dft", "energy_above_hull_meV_per_atom": 2, "magnetic_order": "none"}, "notes_on_the_results": {"notes": ["Without the coupling, the valence edge at Γ has three levels within 170 meV. With it, the second pair of levels there lies 150 meV lower than the first, and the third 212 meV lower. The closest fit to one threefold level has a split-off energy of 83 meV. That doesn't count as a value, since unrelated levels can fit an energy so far under their spread by chance.", "Without the coupling, the conduction edge isn't a threefold level that lies clear of the other bands, so it gets no split-off energy.", "Spins at the valence edge: the band's two branches lie within 1 meV of each other. Near Γ they part by 2αk, with a linear coefficient α of 0.05 eV Å across [0 0 1] and next to nothing along it. The spins turn the opposite way to k as k goes round the point, in Dresselhaus's pattern. Their component along any one axis makes up at most 50% of their squared length, with each direction of k weighted by its splitting squared. Rashba's pattern makes up 0% of the spins' squared length, with the same weights.", "Spins at the conduction edge: the band's two branches lie within 1 meV of each other. Near Γ they have no splitting that is linear in k, or one with a coefficient under 0.05 eV Å. The fit gives about 0.009, which is too small to be resolved here."]}, "run_times": {"this_property": ["r²SCAN+SOC single point with band energies (8 atoms, 4×4×4 k-mesh, with a search for the band edges over many further k-points): 10 s on 16 vCPUs (AMD EPYC)."]}}